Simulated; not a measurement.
{"formula": "HfSiO4", "space_group": "I4_1/amd", "property": "Bader charges", "method": {"name": "r²SCAN, with Bader's analysis of the density", "program": "our DFT code", "known_error": "In our tests on over 100 crystals, our DFT code's and VASP's mean charges of an element differed by 0.01 e in the median, and by about 0.3 e at most, in perchlorates, where our DFT code's match a calculation with all the electrons."}, "notes": ["A Bader charge is not an oxidation state: in a salt it's usually smaller, and in an alloy it also counts how the atoms share the space.", "Our own script averages the atoms' charges, and gives any maximum of the density on a bond between two like atoms of a non-metal or metalloid to those atoms.", "The values leave out spin–orbit coupling.", "The remaining notes are on the crystal's structure and ground state.", "The gap in r²SCAN is typically 20 to 30% too narrow, by our tests."], "structure": {"origin_choice": 2, "cell": {"a": 6.582, "c": 5.971}, "sites": [["Hf", "4a", 0, 0.75, 0.125], ["Si", "4b", 0, 0.25, 0.375], ["O", "16h", 0, 0.0654, 0.1949]], "relaxed_in": "r²SCAN", "starting_structure": "a measured one from the Crystallography Open Database"}, "values": {"mean_charges_e": {"Hf": 2.81, "Si": 3.32, "O": -1.53}, "mean_basin_volumes_Å3": {"Hf": 9.4, "Si": 2.8, "O": 13.1}}, "ground_state": {"method": "r²SCAN", "program": "our DFT code", "energy_above_hull_meV_per_atom": 0, "magnetic_order": "none"}, "run_times": {"this_property": ["Our DFT code, r²SCAN single point with Bader charges (12 atoms, 7×7×7 k-mesh): 22 s on 4 vCPUs (Intel Xeon)."]}}